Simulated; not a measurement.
{"formula": "SrMgPdSn2", "space_group": "P4/nmm", "property": "surface energy and work function", "of": {"face": "(0 0 1)", "terminations": ["half a plane of Sr, with Pd at 1.36 Å beneath it as cut", "half a plane of Sr, with Sn at 1.31 Å beneath it as cut"]}, "method": {"name": "r²SCAN on a slab", "program": "dft", "known_error": "In our r²SCAN tests, work functions were 0.2 eV too low on average and up to 0.7 (37 faces of 16 crystals), and five elements' mean surface energies within 21% of measurement; compounds' are untested."}, "notes": ["The surface stress is rough: in our test on one face of a metal, it went from 0.8 to 1.9 N/m with the mesh and the thickness.", "The cut leaves half of one plane on each side, and a face that ends in a whole plane can have very different values.", "The cut breaks 18.5 Sr–Sn (3.54 to 3.61 Å), 9.2 Sr–Mg (3.88 Å), 9.2 Sr–Pd (3.56 Å) and 4.6 Pd–Sn (2.66 Å) bonds per nm², for the two new faces together.", "The slab's two sides differ, so its energy and stress are their means, and any pair of numbers is in the order of the terminations.", "The slab is bare and stoichiometric. A learned potential (PET-OMat) chose its cut and starting positions, from which r²SCAN relaxed it, with its middle held. A reconstruction may have been missed, and no other thickness was tried.", "The values leave out spin–orbit coupling."], "structure": {"origin_choice": 2, "cell": {"a": 4.652, "c": 11.728}, "sites": [["Sr", "2c", 0.25, 0.25, 0.2649], ["Mg", "2a", 0.75, 0.25, 0], ["Pd", "2c", 0.25, 0.25, 0.6194], ["Sn", "2b", 0.75, 0.25, 0.5], ["Sn", "2c", 0.25, 0.25, 0.8466]], "relaxed_in": "r²SCAN", "starting_structure": "a calculated one from the Open Quantum Materials Database", "slab": {"atoms": 20, "thickness_A": 11.7, "surface_cell": {"a": 4.65, "b": 9.3, "gamma": 90.0}}}, "values": {"mean_surface_energy_J_per_m2": 0.98, "work_function_eV": [2.61, 3.17], "mean_tensile_surface_stress_averaged_over_directions_N_per_m": 0.3, "outer_atoms_move_out_from_slab_middle_A": [{"Sr": -0.34}, {"Sr": -0.3}]}, "ground_state": {"method": "r²SCAN", "program": "dft", "energy_above_hull_meV_per_atom": 8, "magnetic_order": "none"}, "notes_on_the_results": {"notes": ["Another cut of this face gives 0.93 J/m², as the mean of its two sides."]}, "run_times": {"this_property": ["The learned potential PET-OMat, first guess at the structure, which DFT may not use (10 atoms): 11 s on 4 vCPUs (AMD EPYC).", "The learned potential PET-OMat, screening and relaxations of candidate slabs, 4 runs (at most 112 atoms): from 23 s (1 face) to 3.4 min (13 faces) on 16 vCPUs, summing to 5.0 min.", "r²SCAN relaxation in a fixed cell, 4 runs (cell with vacuum): from 12 s (10 atoms, 64 k-points, 4 steps) to 68 s (30 atoms, 32 k-points, 5 steps) on 16 vCPUs, summing to 2.5 min.", "r²SCAN single point, 7 runs: from 12 s (10 atoms, 840 k-points) to 2.0 min (30 atoms, 60 k-points, cell with vacuum) on 16 vCPUs, summing to 6.0 min.", "r²SCAN single point (10 atoms, 144 k-points, cell with vacuum): 33 s on 4 vCPUs (AMD EPYC).", "Together these used 3.6 vCPU-hours.", "These runs were for 4 cuts of its faces together."]}}